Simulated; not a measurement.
{"formula": "HfCu4Al8", "space_group": "I4/mmm", "property": "optical response and colour of a metal", "method": {"name": "r²SCAN", "program": "dft", "known_error": "In our tests on 21 metals, its reflectance near 633 nm missed the measured one by 4 percentage points in the median, but by 19 to 28 in copper, TiN and AuAl₂, and in an earlier test by 38 in VN."}, "notes": ["The spectrum is that of independent particles, without local fields or spin–orbit coupling. The free electrons' damping isn't calculated, but taken as 0.1 eV. The transitions between bands are smeared by 0.1 eV, and their lifetimes, which would smooth peaks and dips, are left out.", "A reflectance is a flat surface's at normal incidence, and the colour is that of its mirror reflection in daylight. They and ε are means over polarisations. The film is free-standing and has that mean ε, and the sunlight is AM1.5G. The sphere is far smaller than the wavelength, and a value for a range is a mean over photon energy. The dip is the lowest clear local minimum from 390 to 750 nm, and its place is only rough.", "r²SCAN puts the filled d bands of Cu too high, so any transitions from them begin too low, in a true metal by some tenths of an eV.", "The lowest plasmon is taken as the first energy at which ε₁ rises through zero with an ε₂ under 2, or under 5 if that zero is sharp. The strongest peak of energy loss can lie far higher. Over 8 eV ε₁ often grazes zero, so the plasmon can be many eV wide, and another zero could have counted. Its energy hasn't been tested against measurement."], "structure": {"cell": {"a": 8.637, "c": 5.016}, "sites": [["Hf", "2a", 0, 0, 0], ["Cu", "8f", 0.25, 0.25, 0.25], ["Al", "8i", 0.3454, 0, 0], ["Al", "8j", 0.2853, 0.5, 0]], "relaxed_in": "r²SCAN", "starting_structure": "a calculated one, made by putting other elements into a structure from the Materials Project or the Crystallography Open Database and relaxing it with the learned potential PET-OMat"}, "values": {"unscreened_plasma_energy_of_free_electrons_eV": 4.23, "least_unscreened_plasma_energy_over_polarisations_eV": 4.12, "polarisation_of_plasmon_and_onset": "none, as they are those of the mean ε", "lowest_plasmon_eV": 16.54, "interband_onset_eV": null, "reflectance_percent": {"450 nm": 60, "550 nm": 64, "633 nm": 65, "650 nm": 65}, "permittivity_at_633_nm": {"ε1": -7.4, "ε2": 30}, "dip_in_reflectance": {"wavelength_nm": 450, "reflectance_percent": 60}, "interband_ε2": {"0.5 eV": 105, "0.75 eV": 82, "1 eV": 59, "1.25 eV": 50, "1.5 eV": 39, "2 eV": 29, "3 eV": 24, "5 eV": 7.3}, "plasmonic_quality_−ε1/ε2_at_633_nm": 0.24, "colour_CIELAB": {"L*": 84, "a*": -1, "b*": 3, "C*": 3}, "sunlight_absorbed_by_an_opaque_piece_percent": 32, "daylight_through_a_10_nm_film_percent": 15, "width_of_hyperbolic_range_eV": 0.0, "absorption_of_a_small_sphere_in_water_um2_per_um3": {"400 to 700 nm": 10, "700 to 1350 nm": 3.3}, "mean_interband_ε2_from_800_to_2500_nm": 64}, "ground_state": {"method": "r²SCAN", "program": "dft", "energy_above_hull_meV_per_atom": 48, "magnetic_order": "none"}, "notes_on_the_results": {"notes": ["The free electrons' plasma energy is 4.23 eV (4.3 across c and 4.1 along c). With the transitions between bands, the lowest plasmon lies at 16.54 eV, where the mean ε₁ rises through zero and ε₂, with the free electrons' part, is 0.42.", "The mean ε₂ of the transitions between bands is already over 1 at 0.3 eV, the lowest energy that is looked at, so no onset is given. A clear window, in which it stays under 1 just above the plasmon, is looked for only where the plasmon lies under 5 eV.", "At 633 nm, depending on the polarisation, it reflects 63% across c and 69% along c, a contrast of 6 points.", "The absorption of a small sphere of it in water has no strong, clear peak between 0.5 and 5 eV, but rises to 61 μm² per μm³ by 5 eV. The sphere's plasmon needs ε₁ near −3.5 and a small ε₂."]}, "run_times": {"this_property": ["r²SCAN single point with independent-particle optics (13 atoms, 320 k-points, 80-point k-mesh for the optics, 127 bands, k·p interpolation between the k-points): 74 s on 4 vCPUs (AMD EPYC)."]}}